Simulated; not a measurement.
{"reaction": "In(OMe)3 → In(OMe)2 + OMe", "what": "Loss of OMe from trimethoxoindium as a radical, in the gas", "ligands": {"OMe": "methoxo"}, "about": "Each species is calculated as one uncharged molecule in vacuum, in its lowest form found, whatever its form in a real solid, liquid or vapour. Molecules are chosen to fill series, and some have never been made.", "series": ["Loss of OMe from M(OMe)3 as a radical, in the gas", "Loss of X from InX3 as a radical, in the gas", "Loss of OMe from In(OMe)Z2 as a radical, in the gas", "Loss of OMe from In(OMe)ₙMe₃₋ₙ as a radical, in the gas"], "method": {"program": "The DFT code, in Gaussian basis sets, with all electrons and scalar relativity (X2C).", "structures": "Shapes, conformers and spins were searched with the learned potential OrbMol-v2. The lowest few of each spin were then relaxed in PBE0-D3(BJ), which also gave the harmonic vibrations. That used x2c-TZVPPall on C and H, and the energies' basis on other atoms.", "energies": "Single points on those structures, each with a search for lower electronic states, in x2c-TZVPPall (quadruple zeta from K on) with added diffuse functions, and with no counterpoise correction. Open shells are unrestricted, and so is a singlet where that lowers it. Each species has the spin that is lowest in ωB97M-V, which is the main method. ωB97M(2) is a double hybrid.", "CCSD(T)": "On restricted Hartree–Fock orbitals, in x2c-TZVPPall, plus MP2's change on going to x2c-QZVPPall with added diffuse functions. Hf to Hg instead have cc-pwCVTZ-PP and cc-pwCVQZ-PP, with core potentials. The valence is correlated, with any shells just under it, and the rest is frozen. It isn't extrapolated to a complete basis.", "thermal_terms": "An ideal gas at 1 bar, of rigid rotors with PBE0-D3(BJ)'s unscaled harmonic vibrations. The entropy of modes under about 100 cm⁻¹ is damped by Grimme's formula. Only one conformer counts, so entropies and free energies of floppy molecules are rough. All the methods share these terms, and the spin–orbit shift.", "charges_and_bond_orders": "Intrinsic charges and spin populations come from the DFT code's own form of intrinsic atomic orbitals, and bond orders are Wiberg–Mayer indices in similar orbitals.", "spin_orbit_coupling": "Its shift is that of self-consistent two-component PBE0, in a triple-zeta basis with spin–orbit core potentials on heavy atoms. A light degenerate radical has its first-order lowering instead, and a free F, Cl or Br atom has its hydride's shift plus that lowering (an atom's from the DFT code's built-in PBE atom)."}, "check_against_measurements": "This reaction counts as unchecked, as the check had too few cases like it. On 36 measured main-group bond enthalpies (nearly all to H, halogens or alkyls, and none of them to Ga or In), ωB97M-V is off by a mean of 10 kJ/mol (3.1%), and passes the marks that were set beforehand.", "check_of_the_search": "Of 139 random reactions that were searched again, with 2.5 times the effort and other random starts, 0 of 263 species and 2 of 32 saddles came out over 4 kJ/mol lower. The largest fall in a barrier was 41 kJ/mol (13%). The reaction enthalpies moved by a mean of 0.1 kJ/mol (0.04%). That leaves out 1 whose repeat hadn't ended.", "products_less_reactants": {"enthalpy_at_298_K_kJ_per_mol": {"ωB97M-V": 273.2, "PBE0-D3(BJ)": 250.6, "r²SCAN-D4": 242.5, "ωB97M(2)": 282.4, "CCSD(T)": 286.1}, "agreement": "The 5 values agree on its sign. They span 44 kJ/mol, or 16% of ωB97M-V's.", "its_parts_kJ_per_mol": {"ωB97M-V electronic energy": 287.8, "spin–orbit shift": -0.7, "PBE0-D3(BJ) zero-point energy": -14.8, "heating to 298 K": 0.9}, "PBE0-D3(BJ)_entropy_at_298_K_J_per_mol_K": 163, "ωB97M-V_Gibbs_energy_at_1_bar_kJ_per_mol": {"298 K": 225, "500 K": 189, "700 K": 153}, "D3(BJ)_dispersion's_part_of_PBE0's_value_kJ_per_mol": 6.1}, "the_broken_bond_in_PBE0-D3(BJ)": {"ligand": "OMe", "distances_Å": {"In–O": 1.973}, "bond_order": 0.78, "relaxed_force_constant_N_per_m": 299, "ligand's_intrinsic_charge_e": -0.46, "ligand's_Bader_charge_e": -0.61, "electronic_energy_to_part_the_unrelaxed_fragments_kJ_per_mol": 281, "their_relaxation_afterwards_kJ_per_mol": {"the rest": -11, "the ligand": -6}}, "ceilings_on_the_rate": {"method": "A rough ceiling, as no path was searched: the equilibrium constant, times the rate at which the two products would rejoin if every collision of hard spheres 5 Å across did so, and at most kT/h. A barrier to rejoining, a change of spin or the need to line up makes the real rate lower, perhaps by powers of ten. It's the forward rate alone, in the high-pressure limit, so a small molecule at a reactor's pressure can be far slower, and a surface far faster. The rates aren't checked against measurements, and an error of 10 kJ/mol changes one 8-fold at 300 °C. The methods share their entropies, whose error can be tenfold too, and isn't in the spread.", "200 °C": {"log10_of_the_rate_per_s": {"ωB97M-V": -11.5, "PBE0-D3(BJ)": -9.0, "r²SCAN-D4": -8.1, "ωB97M(2)": -12.5, "CCSD(T)": -12.9}, "spread_across_methods_in_powers_of_ten": 4.8, "in_ωB97M-V": {"set_by": "the products' parting", "ΔH_kJ_per_mol": 272, "log10_of_the_prefactor_of_exp(−ΔH/RT)_per_s": 18.5}}, "300 °C": {"log10_of_the_rate_per_s": {"ωB97M-V": -6.2, "PBE0-D3(BJ)": -4.1, "r²SCAN-D4": -3.4, "ωB97M(2)": -7.0, "CCSD(T)": -7.4}, "spread_across_methods_in_powers_of_ten": 4.0, "in_ωB97M-V": {"set_by": "the products' parting", "ΔH_kJ_per_mol": 271, "log10_of_the_prefactor_of_exp(−ΔH/RT)_per_s": 18.5}}, "400 °C": {"log10_of_the_rate_per_s": {"ωB97M-V": -2.5, "PBE0-D3(BJ)": -0.7, "r²SCAN-D4": -0.1, "ωB97M(2)": -3.2, "CCSD(T)": -3.5}, "spread_across_methods_in_powers_of_ten": 3.4, "in_ωB97M-V": {"set_by": "the products' parting", "ΔH_kJ_per_mol": 270, "log10_of_the_prefactor_of_exp(−ΔH/RT)_per_s": 18.5}}}, "species": [{"species": "In(OMe)3", "name": "trimethoxoindium", "formula": "C3H9InO3", "spin": "singlet", "starts_relaxed": {"by the learned potential": 32, "by DFT, until clearly higher": 2}, "in_PBE0-D3(BJ)": {"bonds_to_the_centre": [{"ligand": "OMe", "count": 3, "distances_Å": {"In–O": 1.973}, "bond_order": 0.78, "relaxed_force_constant_N_per_m": 299, "ligand's_intrinsic_charge_e": -0.46}], "angles_degrees": {"O–In–O": [120]}, "centre's_charge_e": {"intrinsic": 1.39, "Bader": 1.83}, "dipole_moment_D": 0.05, "highest_filled_level_eV": -7.66, "orbital_gap_eV": 5.77, "zero_point_energy_kJ_per_mol": 323.7, "entropy_at_298_K_J_per_mol_K": 454, "strongest_harmonic_infrared_bands_[cm⁻¹,km/mol]": [[556, 169], [1103, 667], [2996, 301], [3053, 131], [3079, 96]], "atoms_Å": "In 0.000 0.000 0.000; C 1.529 0.090 -2.541; O 0.370 0.520 -1.867; H 1.494 0.489 -3.559; H 2.450 0.452 -2.070; H 1.597 -1.002 -2.612; C -2.568 1.470 0.232; O -1.627 0.662 0.899; H -3.110 0.921 -0.547; H -2.119 2.355 -0.233; H -3.300 1.815 0.968; C 1.034 -1.570 2.297; O 1.265 -1.163 0.970; H 1.894 -2.162 2.624; H 0.140 -2.198 2.395; H 0.927 -0.726 2.988"}}, {"species": "In(OMe)2", "name": "dimethoxoindium", "formula": "C2H6InO2", "spin": "doublet", "⟨S²⟩_in_ωB97M-V": 0.759, "starts_relaxed": {"by the learned potential": 32, "by DFT, until clearly higher": 2}, "in_PBE0-D3(BJ)": {"bonds_to_the_centre": [{"ligand": "OMe", "count": 2, "distances_Å": {"In–O": 2.011}, "bond_order": 0.82, "relaxed_force_constant_N_per_m": 225, "ligand's_intrinsic_charge_e": -0.43}], "angles_degrees": {"O–In–O": [110]}, "centre's_charge_e": {"intrinsic": 0.86, "Bader": 1.17}, "centre's_intrinsic_spin_population": 0.58, "dipole_moment_D": 2.64, "highest_filled_level_eV": -6.29, "orbital_gap_eV": 2.71, "zero_point_energy_kJ_per_mol": 213.4, "entropy_at_298_K_J_per_mol_K": 384, "strongest_harmonic_infrared_bands_[cm⁻¹,km/mol]": [[477, 48], [1110, 328], [1463, 66], [2984, 292], [3040, 109]], "atoms_Å": "In 0.000 0.000 0.000; C 1.138 -1.650 -2.307; O 0.370 -0.555 -1.897; H 1.147 -1.665 -3.402; H 2.180 -1.589 -1.971; H 0.728 -2.610 -1.969; C -1.621 2.306 1.180; O -1.162 1.641 0.038; H -2.259 1.678 1.813; H -0.807 2.699 1.802; H -2.224 3.161 0.853"}}, {"species": "OMe", "name": "methoxyl radical", "formula": "CH3O", "smiles": "C[O]", "spin": "doublet", "⟨S²⟩_in_ωB97M-V": 0.754}], "run_times": ["search over shapes, conformers and spins, with the learned potential OrbMol-v2, 3 runs (5 to 16 atoms): 16 to 79 s each on 4 vCPUs (AMD EPYC).", "PBE0-D3(BJ) relaxations and vibrations, in the DFT code (16 atoms): 153 s on 8 vCPUs (AMD EPYC).", "single points in four functionals, with PBE0's charges and bond orders, in the DFT code (16 atoms): 74 s on 8 vCPUs (AMD EPYC).", "PBE0-D3(BJ) relaxations and vibrations, in the DFT code, 2 runs (5 to 11 atoms): 26 to 243 s each on 4 vCPUs (AMD EPYC).", "single points in four functionals, with PBE0's charges and bond orders, in the DFT code, 2 runs (5 to 11 atoms): 17 to 79 s each on 4 vCPUs (AMD EPYC).", "PBE0 single points without and with spin–orbit coupling, in the DFT code, 3 runs (5 to 16 atoms): 7 to 65 s each on 4 vCPUs (AMD EPYC).", "CCSD(T) in a triple-zeta basis, and MP2 in a quadruple-zeta one, in the DFT code, 2 runs (11 to 16 atoms): 190 to 234 s each on 16 vCPUs (AMD EPYC).", "CCSD(T) in a triple-zeta basis, and MP2 in a quadruple-zeta one, in the DFT code (5 atoms): 16 s on 4 vCPUs (AMD EPYC).", "PBE0-D3(BJ) single points of the two unrelaxed fragments, in the DFT code (11 atoms): 10 s on 4 vCPUs (AMD EPYC)."]}